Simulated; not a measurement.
{"formula": "La3InGa3", "space_group": "C2/m", "property": "magnetic ground state among collinear orders", "method": {"name": "r²SCAN", "program": "dft", "known_error": "On metals with no moment on V to Ni or in an f shell in our tests, it told rightly whether a magnet has a net moment or is an antiferromagnet in 4 of 7, gave moments to 7 of 18 that have no magnetic order, and made weak magnets' moments several times too large. Its competing phases and elements may have used any of our builds. Put on one zero, their energies agreed within 0.13 meV per atom in nine of ten, but about one magnetic run in fifty ended in another state."}, "notes": ["The moments are spins alone, and a site's is that within a sphere whose radius is about 0.4 of its atom's shortest bond.", "A label such as La1 counts that element's sites, in the structure's order.", "The polarisation is averaged over about 0.1 eV.", "r²SCAN can give a metal moments that are too large, or that the real one lacks, and can choose the wrong order."], "caution": "Some of these results are doubtful; see the notes after them.", "values": {"magnetic_order": "ferromagnetic", "kind_of_order_is_decided_in_this_method": false, "net_moment_μB_per_formula_unit": 1.23, "magnetisation_T": 0.076, "site_moments_μB": {"La1": 0.12, "La2": 0.14, "La3": 0.17}, "spin_polarisation_at_fermi_level_percent": 56, "list_of_orders": [{"order": "parallel spins", "energy_meV_per_magnetic_atom": 0}, {"order": "spins opposed in none of the La3–La3 pairs at 6.24 Å, none at 6.99 Å and all at 8.51 Å", "energy_meV_per_magnetic_atom": 0.8}, {"order": "spins opposed in all of the La3–La3 pairs at 6.24 Å, all at 6.99 Å and all at 8.51 Å", "energy_meV_per_magnetic_atom": 10.7}, {"order": "spins opposed in all of the La3–La3 pairs at 6.24 Å, all at 6.99 Å and none at 8.51 Å", "energy_meV_per_magnetic_atom": 11.3}]}, "structure": {"cell": {"a": 11.596, "b": 4.626, "c": 15.036, "beta": 110.33}, "sites": [["La", "4i", 0.0222, 0, 0.3744], ["La", "4i", 0.1048, 0, 0.9239], ["La", "4i", 0.2411, 0, 0.2182], ["In", "4i", 0.2607, 0, 0.6049], ["Ga", "4i", 0.3772, 0, 0.4599], ["Ga", "4i", 0.3985, 0, 0.9258], ["Ga", "4i", 0.4669, 0, 0.7749]], "relaxed_in": "r²SCAN", "starting_structure": "a calculated one from the Alexandria database"}, "ground_state": {"method": "r²SCAN", "program": "dft", "energy_above_hull_meV_per_atom": 45}, "notes_on_the_results": {"notes": ["By their coarse meshes of k-points, the list's energies can be several meV off.", "The magnetic order is undecided, since the lowest states are too close to rank with confidence. One of them has opposed spins and no net moment, and the values are for another.", "This is the lowest state found from 13 collinear starts. The list's distances and energies, per La, are from rougher runs with fewer k-points, on the structure relaxed from parallel spins. With the full k-points, and relaxed only where that promised a gain, the best other state lies 0.8 meV per La higher. The list leaves out further states, from +11.7 up."]}}